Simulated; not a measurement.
{"formula": "Mg4RhAg3", "space_group": "P4/mmm", "property": "electric field gradients and quadrupole couplings", "method": {"name": "r²SCAN", "program": "dft", "known_error": "In our tests on 74 crystals, 83 quadrupole couplings of various elements lay typically 10% from the measured ones, and within 25% four times in five, though small ones can be far off."}, "notes": ["The gradients are for atoms at rest. Vzz is the tensor's principal value of largest size. A coupling is the size of eQVzz/h, for the isotope's tabulated quadrupole moment Q (Stone, IAEA, INDC(NDS)-0833, 2021). A site's number counts its element's sites in the structure's order."], "caution": "Some of these results are doubtful; see the notes after them.", "values": {"sites": {"Mg1": {"Vzz_1e21_V_per_m2": 0.34, "asymmetry": 0.0, "Vzz_axis": "along c (towards a neighbouring Mg)", "isotope": "25Mg", "quadrupole_coupling_size_MHz": 1.63, "highest_NQR_line_MHz": 0.489}, "Mg2": {"Vzz_1e21_V_per_m2": -0.03}, "Rh": {"Vzz_1e21_V_per_m2": 2.59, "asymmetry": 0.0}, "Ag1": {"Vzz_1e21_V_per_m2": 2.69, "asymmetry": 0.0}, "Ag2": {"Vzz_1e21_V_per_m2": -2.76, "asymmetry": 0.0}}}, "structure": {"cell": {"a": 3.218, "c": 13.234}, "sites": [["Mg", "2g", 0, 0, 0.1084], ["Mg", "2g", 0, 0, 0.3701], ["Rh", "1c", 0.5, 0.5, 0], ["Ag", "1d", 0.5, 0.5, 0.5], ["Ag", "2h", 0.5, 0.5, 0.2389]], "relaxed_in": "r²SCAN", "starting_structure": "a calculated one from the Alexandria database"}, "ground_state": {"method": "r²SCAN", "program": "dft", "energy_above_hull_meV_per_atom": 1, "magnetic_order": "none"}, "notes_on_the_results": {"notes": ["At Mg2, a coarser mesh of k-points changes the gradient by 80%.", "At Rh, Ag1 and Ag2, a coarser mesh of k-points may change the gradient by up to a quarter, or by 0.04 × 10²¹ V/m² where it is small.", "At Mg2 the asymmetry comes out as 0.00, with Vzz along c, and 25Mg's coupling and highest NQR line as 0.122 and 0.037 MHz. Only Vzz is given as a value, and it shows only that the gradient is near zero, since in a metal so small a one may be mostly the k-mesh's noise."]}, "run_times": {"this_property": ["r²SCAN single point with electric field gradients (8 atoms, 2,888 k-points): 12 s on 16 vCPUs (AMD EPYC).", "r²SCAN single point with electric field gradients (8 atoms, 1,350 k-points): 26 s on 4 vCPUs (AMD EPYC).", "Together these used 4.9 vCPU-minutes."]}}